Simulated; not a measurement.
{"property": "capture of carriers at a defect's level", "host": "hafnon, HfSiO₄", "formula": "HfSiO4", "space_group": "I4_1/amd", "defect": "a vacancy of O", "symbol": "v_O", "level": "(+2/+1)", "series": ["Capture at the levels of v_O in hafnon, HfSiO₄", "Capture at the (+2/+1) level of v_O in hafnon, HfSiO₄, alone and with a neighbouring defect", "Capture at the (+2/+1) level of defects on a site of O in hafnon, HfSiO₄", "Capture at the (+2/+1) level of a vacancy on an anion's site, in several hosts"], "method": "Every value is calculated by DFT, and not measured, in our plane-wave PAW DFT code. Each is under its method's name: the screened hybrid HSE06; DD-r²SCAN, which is r²SCAN with a share of 1/ε∞ = 0.269 of unscreened exact exchange; the middle-range hybrid HISS; or plain r²SCAN, whose gap is too narrow. The cell has 180 sites, on r²SCAN's lattice, with one mean-value k-point and smooth cutoffs centred on 510 eV (HSE06 and HISS) and 540 eV (DD-r²SCAN and r²SCAN). Each charge's start came from a search of many sites, shapes and spins in r²SCAN and HSE06, on an earlier build. HSE06 relaxed those starts. To find two states that a downhill path joins, one charge's structure is then given the other charge and relaxed. Each method relaxed both states at those spins, and followed each along the line through the minima, with closed shells kept unpolarised. Lower electronic states were searched for at both minima's structures, and not at the other points. The points take a looser SCF tolerance than the default, which moved a test's energy by under 0.2 meV. Where the carrier leaves its orbital on the defect, the difference of the two curves is extended as a straight line. Levels have Kumagai and Oba's correction (Phys. Rev. B 89, 195205), and count from that method's own band edges. The ions beyond the cell are added, as a second vibration that a point charge displaces, to the relaxation energies, Huang–Rhys factors, light, barriers and cross-sections. Cross-sections follow Alkauskas, Yan and Van de Walle (Phys. Rev. B 90, 075202), on each method's anharmonic curves. All take HSE06's electron–phonon coupling with the bands within 26 meV of the edge, uncorrected for the cell's charge, and a point charge's Sommerfeld factor at HSE06's harmonic mean mass. That analysis is by our own code. There is no spin–orbit coupling, dispersion term, vibrational entropy or narrowing of the gap by vibrations.", "lab_check": {"result": "This kind missed most of the marks that were set before it was compared with measurements. Only its levels passed. The figures are HSE06's, mostly for Si, Ge and GaN, and no gate oxide or silicon nitride was checked.", "levels": "Passed in HSE06 and DD-r²SCAN, and missed in the other two. 55 of 57 were found, and missed by 0.13 eV on average (10% of the gap), and by up to 0.67. DD-r²SCAN's missed by 0.13, HISS's by 0.18 and r²SCAN's by 0.28. Differences within a host missed by 0.14 eV, which is 90% of their mean size, though those over 0.2 eV had the right sign in 93% of pairs. The only three in oxides (Ga₂O₃ and ZnO) were all about 0.4 eV too shallow (34 to 71% of their depth). HSE06's gaps of GaN and AlN are 8% too narrow, and the other hybrids' 5 to 16% too wide. Oxides' gaps may be further off.", "relaxation_energies": "Missed. 20 were too large by 0.17 eV on average (53% of the measured mean), as an offset and not a factor, and the other hybrids' were larger still. In GaN about 0.07 eV of that comes from how the measured ones are defined. Changes within a host were good to 28%, and those over 0.1 eV had the right sign in 96% of pairs. Ten phonon energies were 37% too low, largely as they leave out the ions beyond the cell.", "light": "Missed. All 16 energies were too low, by 0.45 eV on average (17%; DD-r²SCAN's missed by 12% and HISS's by 11%) and by up to 1.3 in ZnO, though changes over 0.2 eV within a host all had the right sign. Ten widths in GaN were within 11% on average, but their order was unreliable.", "cross_sections": "Missed badly. 30 of 44 got a value. The 16 that release under three times their relaxation energy were off by a median factor of 10, and by up to 10⁵. The other 14 were off by a median factor of about 6,000, and by up to 10¹⁰ or more, nearly all too low, as were all 7 at attractive centres.", "barriers": "Missed. The cross-sections' own had a value for only 11, which missed by 0.02 eV on average, or as much as their size. Of the 16 classical barriers on the curves, 8 were under 0.1 eV, and the rest were 0.12 to 2.3 eV. So a high barrier or a small cross-section here doesn't show that the real capture is slow."}, "known_error": "A random sample, of 69 levels of 25 defects, was repeated in HSE06 in a cell about twice as large, at one k-point. In gaps over 2 eV the levels moved by 0.3% of the gap on average, the relaxation energies by 1.5% of their mean and the barriers by 5% of theirs. In narrower gaps those were 1.3%, 7% and 27%, the last mostly in a few cases. Cross-sections typically moved under twofold, but at worst by over 10⁵ (in Ge). By the later, fuller set of those repeats, about one in nine distances between the minima, and one in seven Huang–Rhys factors, moved by 10% or more. Searching 26 crossings in all coordinates changed their barriers by about 20% of their mean, and lowered 5 by over 0.1 eV. In a small cell, VASP's HSE06 repeated 172 sums of the two relaxation energies to 0.3% of their mean in the wider gaps, and to 0.5% in the narrower. In one more it ended in another electronic state, and was 55% higher. A barrier that rests on an extended curve is rough. Searching 61 defects again, with three times the random moves, found a lower state at 7 of their 183 stable charges (4%).", "definitions": "Q is the mass-weighted distance along the straight line from the higher charge's minimum (x = 0) to the lower's (x = 1). A charge's relaxation energy is its energy at the other's structure above its own minimum. Its phonon energy is from the cell's curvature along Q about that minimum, and its Huang–Rhys factor counts the phonons in its relaxation. A barrier on the curves is the least classical energy at which the two states meet, with the carrier at its band's edge. Tunnelling or a crossing off the line can make a real activation energy far lower, and a repulsive centre's field adds to it. Marcus's is (released − λ)²/4λ, for the mean relaxation energy λ, where the two are within twofold. A capture is inverted if it releases more than the final charge's relaxation energy. Light's energies are vertical ones, between the level and that band's edge. They're given where they lie in the gap and both charges keep the carrier on the defect, and don't show that it glows. A width is at half height, for a Gaussian. It takes one vibration along the line for all those in the cell, and so is narrower than they would give wherever soft and stiff ones both take part. A cross-section is for direct capture by many phonons alone, into one final structure, and is the coefficient over √(3kT/m), with the density-of-states mass. It leaves out capture through excited or hydrogen-like states, other vibrations, Auger capture and light, so a real one can be far larger. The carrier is taken to be in its band, though many oxides trap holes by themselves. A host's atom between the sites, with an empty site beside it, has sometimes just swung aside by about 1 Å, with its bonds whole. A small v is a vacancy.", "notes_with_values_in_HSE06_unless_they_name_another_method": ["Some of these results are doubtful; see the notes after them."], "band_gap_eV": {"HSE06": 7.24, "DD-r²SCAN": 8.59, "HISS": 8.21, "r²SCAN": 5.99}, "level_above_valence_band_eV": {"HSE06": 3.65, "DD-r²SCAN": 4.32, "HISS": 4.34, "r²SCAN": 2.63}, "distance_between_the_minima_u½Å": {"HSE06": 6.95, "DD-r²SCAN": 6.95, "HISS": 6.95, "r²SCAN": 6.89}, "longest_move_of_an_atom_Å": {"HSE06": 0.85, "DD-r²SCAN": 0.84, "HISS": 0.84, "r²SCAN": 0.84}, "part_of_each_relaxation_energy_from_ions_beyond_the_cell_eV": 0.31, "states": [{"charge": 2, "net_spin_μB": 0, "structure_in_HSE06": "A 3-fold site of O is empty. Of the host's other atoms, these have drawn together: Si–O from 3.30 to 1.75 Å. Of the host's other atoms, these have drawn apart: O–Hf from 2.26 to 3.16 Å.", "relaxation_energy_eV": {"HSE06": 2.71, "DD-r²SCAN": 2.77, "HISS": 2.88, "r²SCAN": 2.45}, "phonon_energy_meV": {"HSE06": 68, "DD-r²SCAN": 69, "HISS": 70, "r²SCAN": 67}, "Huang_Rhys_factor": {"HSE06": 38.0, "DD-r²SCAN": 39.0, "HISS": 40.0, "r²SCAN": 35.0}}, {"charge": 1, "net_spin_μB": 1, "structure_in_HSE06": "A 3-fold site of O is empty.", "relaxation_energy_eV": {"HSE06": 2.13, "DD-r²SCAN": 2.22, "HISS": 2.22, "r²SCAN": 2.19}, "phonon_energy_meV": {"HSE06": 43, "DD-r²SCAN": 44, "HISS": 44, "r²SCAN": 43}, "Huang_Rhys_factor": {"HSE06": 46.0, "DD-r²SCAN": 47.0, "HISS": 46.0, "r²SCAN": 47.0}}], "electron_capture": {"reaction": "v_O(+2) + e⁻ → v_O(+1)", "centre": "attractive", "energy_released_eV": {"HSE06": 3.59, "DD-r²SCAN": 4.26, "HISS": 3.87, "r²SCAN": 3.36}, "barrier_on_the_curves_eV": {"DD-r²SCAN": "not found, as the level stops moving", "HISS": "not found, as the level stops moving"}, "Marcus's_barrier_eV": {"HSE06": 0.14, "DD-r²SCAN": 0.31, "HISS": 0.17, "r²SCAN": 0.12}, "emitted_light_eV": {"HSE06": 1.46, "DD-r²SCAN": 2.04, "HISS": 1.65, "r²SCAN": 1.18}, "its_width_at_0_K_eV": {"HSE06": 0.41, "DD-r²SCAN": 0.41, "HISS": 0.41, "r²SCAN": 0.41}, "absorbed_light_that_frees_the_carrier_eV": {"HSE06": 6.3, "DD-r²SCAN": 7.03, "HISS": 6.74, "r²SCAN": 5.82}, "doubts_on_the_cross_section": "With the coupling at v_O(+2) instead, HSE06 gives 4.6e-23 cm². An attractive centre often captures much faster through its hydrogen-like states.", "direct_multiphonon_cross_section_at_300_K_cm²": {"HSE06": 9.6e-20, "r²SCAN": 1e-17}, "in_HSE06": {"coupling_eV_per_u½Å": 0.012, "coupling_taken_at": "v_O(+1)", "Sommerfeld_factor_at_300_K": 45.0, "coefficient_at_300_K_cm³_per_s": 4.5e-13, "cross_section_cm²": {"150 K": 1.3e-19, "450 K": 1.5e-19}, "its_activation_energy_near_300_K_eV": 0.01}}, "hole_capture": {"reaction": "v_O(+1) + h⁺ → v_O(+2)", "centre": "repulsive", "energy_released_eV": {"HSE06": 3.65, "DD-r²SCAN": 4.32, "HISS": 4.34, "r²SCAN": 2.63}, "barrier_on_the_curves_eV": {"r²SCAN": 0.01}, "Marcus's_barrier_eV": {"HSE06": 0.16, "DD-r²SCAN": 0.33, "HISS": 0.32, "r²SCAN": 0.01}, "emitted_light_eV": {"HSE06": 0.95, "DD-r²SCAN": 1.55, "HISS": 1.46, "r²SCAN": 0.18}, "its_width_at_0_K_eV": {"HSE06": 0.56, "DD-r²SCAN": 0.58, "HISS": 0.59}, "absorbed_light_that_frees_the_carrier_eV": {"HSE06": 5.79, "DD-r²SCAN": 6.55, "HISS": 6.56, "r²SCAN": 4.82}, "doubts_on_the_cross_section": "The coupling along the line is very weak, as it is where symmetry forbids it, so other vibrations, or a band just past the edge, may carry the capture. With the coupling at v_O(+1) instead, HSE06 gives under 1e-24 cm².", "direct_multiphonon_cross_section_at_300_K_cm²": {"HSE06": 1.5e-23, "DD-r²SCAN": "under 1e-24", "HISS": "under 1e-24", "r²SCAN": 3.5e-21}, "in_HSE06": {"coupling_eV_per_u½Å": 0.0004, "coupling_taken_at": "v_O(+2)", "Sommerfeld_factor_at_300_K": 0.00016, "coefficient_at_300_K_cm³_per_s": 9.5e-17, "cross_section_cm²": {"150 K": "under 1e-24", "450 K": 1.1e-22}, "its_activation_energy_near_300_K_eV": 0.12}}, "agreement_between_methods": {"the_level_lies": {"in the gap's upper half": "HSE06, DD-r²SCAN and HISS", "in the gap's lower half": "r²SCAN"}, "the_lower_barrier_on_the_curves_is": {"the hole's": "HSE06 and r²SCAN"}, "the_electron's_capture_is": {"inverted": "HSE06, DD-r²SCAN, HISS and r²SCAN"}, "the_hole's_capture_is": {"inverted": "HSE06, DD-r²SCAN, HISS and r²SCAN"}, "range_of_λ_among_the_hybrids_as_percent_of_its_mean": 5}, "atoms_in_HSE06": {"orbital_that_takes_the_carrier": "By Löwdin's projections at x = 0.5 and one k-point, which can make like atoms differ, it has 26% on Hf1 (mostly d), 23% on Si1 (mostly p) and 22% on Hf2 (mostly d), and 1% on the half of the atoms that is furthest from the defect.", "bonds_and_near_distances_that_change_most_Å_from_+2_to_+1": ["Si1–O7 1.748 → 3.279", "Si1–Hf1 4.636 → 3.737", "O7–Hf5 3.164 → 2.268", "Si1–Hf2 3.638 → 3.121", "Hf3–O7 2.297 → 2.116", "O2–Hf2 2.363 → 2.217", "O10–Hf4 2.272 → 2.128", "Hf3–O9 2.138 → 2.240", "Hf1–Hf2 3.944 → 3.853"], "shortest_distances_between_a_vacancy's_neighbours_Å": ["Si–Hf 3.64 → 3.12 (2.99 in the perfect crystal)", "Hf–Hf 3.94 → 3.85 (3.61 in the perfect crystal)", "Si–Hf 4.64 → 3.74 (3.61 in the perfect crystal)"], "columns": "atom | place at x = 0, in Å from the defect's middle | move to x = 1, in Å | moments at x = 0 and 1, in μB | Bader charges likewise", "nearest_atoms": ["Hf1 | 0.00 2.28 0.40 | 0.00 -0.07 0.00 | 0.00 0.11 | 2.82 2.79", "O1 | 0.00 0.84 2.16 | 0.00 0.00 0.04 | 0.00 0.01 | -1.55 -1.55", "Hf2 | 0.00 -1.32 2.01 | 0.00 0.03 0.00 | 0.00 0.08 | 2.85 2.82", "O2 | 0.00 -2.44 -0.07 | 0.00 0.11 0.12 | 0.00 0.08 | -1.57 -1.57", "Si1 | 0.00 -1.92 -1.58 | 0.00 0.70 0.47 | 0.00 0.45 | 3.28 2.56", "O3 | 1.23 -1.06 -2.11 | -0.02 -0.15 -0.04 | 0.00 0.06 | -1.54 -1.54", "O4 | -1.24 -1.06 -2.12 | 0.02 -0.15 -0.03 | 0.00 0.06 | -1.54 -1.54", "O5 | 2.00 -1.17 1.44 | 0.04 -0.01 0.03 | 0.00 0.01 | -1.54 -1.54", "O6 | -2.00 -1.18 1.44 | -0.04 0.00 0.03 | 0.00 0.01 | -1.54 -1.54", "O7 | 0.00 -3.02 -2.94 | 0.00 -0.27 -0.71 | 0.00 0.00 | -1.66 -1.54", "O8 | 1.22 -4.67 -1.41 | -0.01 0.19 -0.07 | 0.00 0.00 | -1.54 -1.54", "O9 | 0.00 0.00 -5.99 | 0.00 0.00 0.02 | 0.00 0.00 | -1.53 -1.54", "Hf4 | 0.01 -7.81 -4.07 | -0.01 0.02 0.00 | 0.00 0.00 | 2.86 2.85", "O10 | 0.01 -5.57 -3.72 | 0.00 -0.14 0.07 | 0.00 0.00 | -1.56 -1.54", "Hf5 | -0.01 -4.58 -5.68 | 0.01 0.08 0.13 | 0.00 0.00 | 2.85 2.85"]}, "curves_in_HSE06": {"columns": "x | Q in u½Å | the cell's energy in eV above its own minimum, of v_O(+2) | of v_O(+1). Brackets mark a point that the curve leaves out, as one charge's electrons are changing their state there or before it, and a dash one that wasn't obtained.", "points": ["-0.25 | -1.71 | 2.676 | 4.830", "-0.20 | -1.37 | 1.455 | 3.554", "-0.14 | -0.99 | 0.618 | 2.650", "-0.11 | -0.79 | 0.358 | 2.352", "0.00 | 0.00 | 0.000 | 1.829", "0.12 | 0.87 | 0.209 | 1.808", "0.25 | 1.74 | 0.582 | 1.875", "0.38 | 2.61 | 0.916 | 1.795", "0.50 | 3.47 | 1.158 | 1.499", "0.62 | 4.34 | 1.341 | 1.040", "0.75 | 5.21 | 1.547 | 0.545", "0.88 | 6.08 | 1.872 | 0.155", "1.00 | 6.95 | 2.401 | 0.000", "1.12 | 7.80 | 3.185 | 0.179", "1.22 | 8.49 | 4.050 | 0.619", "1.33 | 9.21 | 5.221 | 1.419", "1.43 | 9.94 | 6.709 | 2.623"]}, "host_crystal": {"primitive_cell_Å": ["3.2906 3.2906 2.9854", "-3.2906 -3.2906 2.9854", "3.2906 -3.2906 -2.9854"], "supercell_matrix": [[3, 1, 1], [-1, 0, 2], [-2, -3, -2]], "nearest_image_Å": 13.7, "means_over_directions_in_r²SCAN": {"optical_permittivity": 3.72, "static_permittivity": 11.6, "mean_longitudinal_optical_phonon_meV": 95}, "masses_of_one_band_and_valley_in_HSE06": {"electron": {"density_of_states": 6.1, "harmonic_mean": 2.6}, "hole": {"density_of_states": 3.6, "harmonic_mean": 2.3}}}, "notes_on_the_results": {"notes_with_values_in_HSE06_unless_they_name_another_method": ["v_O(+1) is never the lowest charge (a negative U), by at least 0.30 eV: +2 and 0 are equal at 3.35 eV from the valence band's edge.", "When the lowest v_O(+2) was given an electron, it relaxed to a state 1.02 eV above the lowest v_O(+1).", "In HSE06, DD-r²SCAN and r²SCAN an atom moves by over 0.6 Å, so one straight vibration describes the change only roughly.", "In DD-r²SCAN and HISS the level stops moving along the line before it reaches the conduction band. An excited state, which an extended curve may follow, or other motions could still take it there, so this doesn't show that electrons are captured slowly.", "In HISS a curve has a hump between the minima, so the straight line is a poor path, and its barriers, phonon energies and cross-sections may be far off."]}, "run_times": ["HSE06 relaxation and search for lower electronic states in our DFT code, 3 runs (179 atoms): 30 to 31 s each on one H200.", "HSE06 relaxation and search for lower electronic states in our DFT code (179 atoms): 35 s on one H100.", "HSE06 in our DFT code: both charges' relaxations, the points of both curves, and the searches for lower electronic states (179 atoms): 302 s on one H100.", "HSE06 relaxation of the perfect supercell, and band edges in the primitive cell, in our DFT code (180 atoms): 23 s on one H200.", "HSE06 electron–phonon couplings with the band edges in our DFT code (179 atoms): 240 s on one H100.", "DD-r²SCAN in our DFT code: both charges' relaxations, the points of both curves, and the searches for lower electronic states (179 atoms): 374 s on one H100.", "DD-r²SCAN relaxation of the perfect supercell, and band edges in the primitive cell, in our DFT code (180 atoms): 21 s on one H200.", "HISS in our DFT code: both charges' relaxations, the points of both curves, and the searches for lower electronic states (179 atoms): 338 s on one H100.", "HISS relaxation of the perfect supercell, and band edges in the primitive cell, in our DFT code (180 atoms): 57 s on one H200.", "r²SCAN in our DFT code: both charges' relaxations, the points of both curves, and the searches for lower electronic states (179 atoms): 1,180 s on 32 vCPUs (AMD EPYC).", "r²SCAN relaxation of the perfect supercell, and band edges in the primitive cell, in our DFT code (180 atoms): 29 s on 32 vCPUs (AMD EPYC)."]}